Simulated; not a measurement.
{"formula": "C7H6BFO3", "space_group": "P-1", "property": "phonon spectrum", "method": {"name": "harmonic phonons by finite displacements in r²SCAN+rVV10", "program": "The DFT code for the forces and phonopy 4.13 for the interpolation, with our own scripts for the force constants and sums", "known_error": "In our tests of r²SCAN on insulators without moments, the highest optical frequency at Γ, without any longitudinal shift, was typically 1.3% from the measured one (91 crystals) and the entropy at 298 K 1.2% (62), with nine in ten within about 6 and 4%, but one soft polar mode was 30% too low."}, "notes": ["The force constants are from frozen waves at 8 distinct wavevectors, on a superlattice that is at least 13 Å across.", "The LO–TO splitting is from Born charges and ε∞ found by perturbation theory with r²SCAN.", "The optical frequencies at Γ are without the shift of the longitudinal modes.", "The sums over the modes are given whether or not the crystal survives to each temperature, and leave out anharmonicity and thermal expansion.", "The low modes, which move whole molecules or free atoms against one another, weren't tested against measurement.", "An instability between the calculated wavevectors could be missed, as could a weak one to a uniform strain.", "The Debye temperature is that of a Debye spectrum with the same mean frequency, and can lie far from the usual one, which rests on the sound waves.", "The dispersion's lines are in the reciprocal axes of the conventional cell, and run from Γ up to the wave that doubles the primitive cell. A point with * is interpolated, which is least sure for the lowest branches, and can make a real mode imaginary. At ζ = 0 the longitudinal modes have their shift for that direction. Only the lowest and the highest modes are listed, and … stands for the rest.", "Wavevectors q are in the reciprocal axes of the conventional cell.", "The remaining notes are on the crystal's structure and ground state.", "In a crystal of molecules, the gap in r²SCAN+rVV10 was typically 35 to 45% narrower than by G₀W₀ in our tests."], "caution": "Some of these results are doubtful; see the notes after them.", "values": {"has_imaginary_modes": null, "highest_frequency_cm-1": 3424, "optical_frequencies_at_gamma_cm-1": [54, 63, 66, 81, 82, 88, 90, 105, 108, 109, 118, 121, 142, 183, 207, 216, 233, 246, 272, 280, 309, 312, 314, 351, 363, 379, 381, 451, 462, 483, 486, 519, 523, 531, 534, 547, 556, 611, 622, 672, 676, 693, 700, 754, 759, 821, 839, 841, 843, 857, 880, 920, 924, 929, 937, 944, 953, 1022, 1026, 1032, 1036, 1088, 1092, 1109, 1114, 1168, 1179, 1182, 1197, 1226, 1233, 1257, 1259, 1264, 1299, 1351, 1352, 1375, 1398, 1408, 1425, 1440, 1454, 1465, 1466, 1492, 1493, 1580, 1584, 1620, 1621, 1675, 1675, 3041, 3047, 3080, 3099, 3175, 3179, 3192, 3192, 3195, 3196, 3357, 3394], "highest_longitudinal_frequency_at_gamma_cm-1": 3424, "frequencies_at_zone_boundary_cm-1": {"q = (0, 0, 1/2)": [21, 37, 44, 52, 59, 68, 79, 81, 89, 92, 103, 108, 112, 123, 132, 133, 189, 208, 213, 233, 250, 274, 283, 307, 308, 315, 354, 365, 381, 382, 448, 462, 482, 483, 519, 520, 533, 536, 546, 556, 607, 620, 671, 677, 692, 703, 757, 759, 826, 835, 842, 843, 856, 880, 921, 923, 932, 934, 943, 953, 1024, 1029, 1029, 1036, 1088, 1090, 1114, 1115, 1176, 1179, 1182, 1193, 1219, 1245, 1255, 1258, 1260, 1300, 1351, 1351, 1384, 1411, 1412, 1426, 1450, 1451, 1466, 1466, 1492, 1494, 1583, 1585, 1619, 1624, 1675, 1686, 3044, 3047, 3085, 3099, 3175, 3178, 3192, 3192, 3196, 3196, 3357, 3415], "q = (1/2, 0, 0)": [24, 35, 43, 66, 76, 77, 77, 80, 88, 90, 93, 94, 111, 113, 128, 134, 194, 206, 212, 232, 248, 271, 294, 299, 308, 315, 352, 364, 379, 381, 449, 465, 484, 485, 519, 525, 529, 535, 546, 557, 611, 622, 673, 674, 692, 700, 759, 760, 835, 837, 840, 848, 856, 885, 920, 924, 929, 937, 949, 956, 1022, 1028, 1032, 1036, 1089, 1090, 1107, 1117, 1169, 1179, 1183, 1196, 1226, 1240, 1253, 1258, 1264, 1299, 1351, 1352, 1375, 1404, 1409, 1424, 1443, 1450, 1465, 1466, 1492, 1493, 1581, 1582, 1620, 1622, 1673, 1677, 3044, 3046, 3083, 3100, 3176, 3178, 3192, 3192, 3195, 3196, 3357, 3399], "q = (0, 1/2, 0)": [32, 36, 46, 52, 53, 75, 77, 83, 93, 98, 103, 107, 107, 119, 124, 138, 188, 199, 212, 235, 241, 268, 295, 296, 307, 324, 346, 365, 378, 384, 452, 465, 484, 485, 524, 527, 532, 536, 548, 558, 608, 623, 670, 676, 688, 694, 756, 760, 828, 837, 843, 847, 850, 878, 922, 924, 931, 943, 947, 949, 1023, 1027, 1031, 1038, 1089, 1091, 1108, 1126, 1172, 1179, 1184, 1198, 1227, 1228, 1252, 1261, 1267, 1299, 1350, 1353, 1378, 1399, 1419, 1433, 1438, 1445, 1469, 1474, 1493, 1494, 1581, 1586, 1621, 1622, 1675, 1675, 3041, 3049, 3089, 3109, 3175, 3179, 3192, 3193, 3195, 3196, 3357, 3409], "q = (1/2, 1/2, 0)": [38, 39, 53, 62, 65, 80, 81, 91, 91, 93, 95, 106, 107, 119, 121, 132, 194, 194, 219, 232, 244, 264, 291, 294, 312, 321, 349, 367, 377, 383, 452, 465, 483, 486, 524, 527, 534, 536, 547, 558, 608, 624, 674, 675, 687, 696, 757, 759, 827, 837, 841, 847, 851, 880, 922, 924, 928, 945, 949, 950, 1023, 1024, 1033, 1038, 1090, 1091, 1113, 1118, 1170, 1178, 1186, 1198, 1222, 1230, 1254, 1263, 1264, 1301, 1350, 1353, 1375, 1398, 1415, 1430, 1438, 1451, 1470, 1472, 1493, 1496, 1582, 1582, 1621, 1622, 1672, 1676, 3044, 3047, 3090, 3104, 3176, 3178, 3192, 3192, 3195, 3196, 3357, 3396], "q = (0, 1/2, 1/2)": [40, 45, 53, 56, 61, 69, 84, 90, 90, 98, 100, 105, 112, 116, 132, 133, 196, 197, 211, 236, 246, 265, 295, 296, 308, 321, 348, 369, 380, 384, 450, 464, 478, 486, 521, 528, 531, 538, 546, 556, 605, 623, 671, 676, 693, 693, 753, 760, 824, 841, 842, 844, 857, 872, 921, 921, 934, 935, 948, 950, 1024, 1026, 1033, 1036, 1089, 1091, 1115, 1119, 1176, 1178, 1182, 1197, 1220, 1231, 1251, 1263, 1263, 1308, 1350, 1353, 1376, 1405, 1423, 1423, 1438, 1446, 1470, 1472, 1491, 1500, 1584, 1584, 1621, 1624, 1671, 1682, 3044, 3046, 3085, 3106, 3175, 3178, 3192, 3192, 3195, 3196, 3357, 3396], "q = (1/2, 0, 1/2)": [40, 50, 54, 68, 75, 79, 79, 82, 90, 91, 92, 103, 105, 119, 120, 132, 201, 207, 208, 231, 248, 275, 296, 297, 309, 314, 352, 364, 382, 382, 448, 462, 481, 484, 517, 523, 532, 534, 546, 555, 607, 619, 676, 676, 690, 704, 756, 759, 829, 841, 843, 845, 854, 879, 920, 922, 931, 934, 946, 952, 1025, 1025, 1033, 1035, 1087, 1091, 1111, 1118, 1175, 1178, 1182, 1193, 1222, 1239, 1256, 1259, 1261, 1300, 1351, 1352, 1380, 1408, 1411, 1421, 1438, 1457, 1466, 1466, 1493, 1493, 1584, 1585, 1622, 1622, 1677, 1678, 3041, 3048, 3081, 3099, 3175, 3178, 3192, 3193, 3195, 3196, 3357, 3399], "q = (1/2, 1/2, 1/2)": [42, 53, 58, 61, 69, 73, 79, 90, 92, 98, 99, 107, 114, 117, 118, 137, 196, 199, 212, 231, 246, 265, 289, 302, 305, 324, 346, 369, 381, 384, 451, 462, 482, 485, 524, 524, 535, 537, 546, 556, 606, 621, 673, 674, 691, 692, 757, 759, 831, 831, 841, 844, 859, 875, 921, 923, 931, 934, 951, 951, 1024, 1029, 1030, 1037, 1089, 1091, 1116, 1118, 1175, 1179, 1181, 1196, 1223, 1230, 1249, 1260, 1265, 1304, 1350, 1353, 1378, 1405, 1425, 1428, 1436, 1444, 1469, 1473, 1494, 1495, 1582, 1585, 1622, 1623, 1675, 1679, 3041, 3048, 3084, 3107, 3175, 3179, 3192, 3193, 3195, 3196, 3357, 3399]}, "dispersion_cm-1": {"(ζ, 0, 0)": {"ζ = 0": [0, 0, 0, 54, 64, 66, 81, 82, 88, 90, 105, 108, 109, 120, 121, 142, 185, "…", 3192, 3195, 3196, 3357, 3400], "ζ = 1/4*": [15, 23, 45, 50, 65, 71, 79, 83, 89, 90, 101, 102, 109, 117, 127, "…", 3192, 3195, 3196, 3357, 3399], "ζ = 1/2": [24, 35, 43, 66, 76, 77, 77, 80, 88, 90, 93, 94, 111, 113, 128, "…", 3192, 3195, 3196, 3357, 3399]}, "(0, ζ, 0)": {"ζ = 0": [0, 0, 0, 54, 66, 66, 82, 82, 88, 90, 105, 109, 109, 119, 121, 142, 183, "…", 3193, 3195, 3196, 3357, 3409], "ζ = 1/4*": [19, 28, 45, 54, 67, 69, 77, 80, 87, 98, 100, 102, 110, 119, 124, "…", 3192, 3195, 3196, 3357, 3409], "ζ = 1/2": [32, 36, 46, 52, 53, 75, 77, 83, 93, 98, 103, 107, 107, 119, 124, "…", 3193, 3195, 3196, 3357, 3409]}, "(0, 0, ζ)": {"ζ = 0": [0, 0, 0, 54, 64, 66, 81, 82, 88, 91, 105, 109, 109, 118, 121, 142, 183, "…", 3193, 3195, 3196, 3357, 3418], "ζ = 1/4*": [11, 33, 45, 53, 59, 68, 78, 81, 89, 91, 104, 105, 111, 117, 127, "…", 3192, 3195, 3196, 3357, 3416], "ζ = 1/2": [21, 37, 44, 52, 59, 68, 79, 81, 89, 92, 103, 109, 112, 123, 132, "…", 3192, 3196, 3196, 3357, 3415]}}, "density_of_states": {"bin_width_cm-1": 200, "percent_of_modes": [16, 12, 9, 7, 11, 11, 8, 10, 4, 0, 0, 0, 0, 0, 0, 9, 1, 0]}, "mean_frequency_cm-1": 1042, "mean_frequency_by_element_cm-1": {"C": 863, "H": 1674, "B": 885, "O": 481, "F": 351}, "debye_temperature_of_the_mean_frequency_K": 1999, "widest_gap_cm-1": 1352, "branch_groups": [{"branches": 16, "range_cm-1": [0, 142], "kinetic_energy_percent": {"O": 41, "C": 35, "F": 15}}, {"branches": 3, "range_cm-1": [183, 219], "kinetic_energy_percent": {"C": 60, "H": 17, "O": 17}}, {"branches": 2, "range_cm-1": [231, 250], "kinetic_energy_percent": {"C": 41, "O": 30, "H": 15, "F": 14}}, {"branches": 5, "range_cm-1": [264, 324], "kinetic_energy_percent": {"C": 41, "O": 36, "H": 11}}, {"branches": 1, "range_cm-1": [346, 354], "kinetic_energy_percent": {"O": 65, "C": 17, "B": 11}}, {"branches": 1, "range_cm-1": [363, 369], "kinetic_energy_percent": {"F": 40, "O": 37, "C": 17}}, {"branches": 2, "range_cm-1": [377, 384], "kinetic_energy_percent": {"O": 47, "C": 22, "F": 19}}, {"branches": 1, "range_cm-1": [448, 452], "kinetic_energy_percent": {"O": 49, "C": 32, "H": 10}}, {"branches": 1, "range_cm-1": [462, 466], "kinetic_energy_percent": {"O": 45, "C": 33, "H": 11}}, {"branches": 2, "range_cm-1": [478, 487], "kinetic_energy_percent": {"C": 66, "H": 18}}, {"branches": 4, "range_cm-1": [517, 538], "kinetic_energy_percent": {"C": 58, "F": 11, "H": 11, "B": 10}}, {"branches": 1, "range_cm-1": [546, 548], "kinetic_energy_percent": {"C": 40, "O": 23, "F": 22}}, {"branches": 1, "range_cm-1": [555, 558], "kinetic_energy_percent": {"C": 46, "F": 22, "O": 20}}, {"branches": 1, "range_cm-1": [605, 611], "kinetic_energy_percent": {"C": 40, "O": 32, "H": 11}}, {"branches": 1, "range_cm-1": [619, 625], "kinetic_energy_percent": {"C": 40, "O": 36, "B": 10}}, {"branches": 2, "range_cm-1": [670, 677], "kinetic_energy_percent": {"C": 46, "B": 40}}, {"branches": 2, "range_cm-1": [687, 704], "kinetic_energy_percent": {"C": 60, "O": 22}}, {"branches": 2, "range_cm-1": [753, 761], "kinetic_energy_percent": {"C": 66, "H": 24}}, {"branches": 5, "range_cm-1": [821, 859], "kinetic_energy_percent": {"H": 50, "C": 45}}, {"branches": 1, "range_cm-1": [872, 888], "kinetic_energy_percent": {"H": 86}}, {"branches": 6, "range_cm-1": [919, 956], "kinetic_energy_percent": {"H": 56, "C": 32}}, {"branches": 4, "range_cm-1": [1022, 1038], "kinetic_energy_percent": {"H": 66, "C": 33}}, {"branches": 2, "range_cm-1": [1087, 1092], "kinetic_energy_percent": {"C": 57, "H": 42}}, {"branches": 2, "range_cm-1": [1107, 1126], "kinetic_energy_percent": {"O": 28, "H": 27, "C": 25, "B": 18}}, {"branches": 4, "range_cm-1": [1168, 1198], "kinetic_energy_percent": {"H": 64, "C": 32}}, {"branches": 5, "range_cm-1": [1219, 1267], "kinetic_energy_percent": {"C": 50, "H": 40}}, {"branches": 1, "range_cm-1": [1299, 1308], "kinetic_energy_percent": {"H": 77, "O": 11, "B": 10}}, {"branches": 2, "range_cm-1": [1350, 1354], "kinetic_energy_percent": {"C": 94}}, {"branches": 1, "range_cm-1": [1375, 1384], "kinetic_energy_percent": {"B": 49, "H": 25, "O": 16}}, {"branches": 7, "range_cm-1": [1398, 1475], "kinetic_energy_percent": {"H": 43, "C": 27, "B": 21}}, {"branches": 2, "range_cm-1": [1491, 1502], "kinetic_energy_percent": {"C": 63, "H": 30}}, {"branches": 2, "range_cm-1": [1580, 1586], "kinetic_energy_percent": {"C": 88}}, {"branches": 2, "range_cm-1": [1619, 1625], "kinetic_energy_percent": {"C": 90}}, {"branches": 2, "range_cm-1": [1671, 1689], "kinetic_energy_percent": {"C": 64, "O": 31}}, {"branches": 2, "range_cm-1": [3041, 3049], "kinetic_energy_percent": {"H": 92}}, {"branches": 2, "range_cm-1": [3080, 3110], "kinetic_energy_percent": {"H": 93}}, {"branches": 2, "range_cm-1": [3175, 3179], "kinetic_energy_percent": {"H": 92}}, {"branches": 4, "range_cm-1": [3192, 3196], "kinetic_energy_percent": {"H": 92}}, {"branches": 1, "range_cm-1": [3355, 3359], "kinetic_energy_percent": {"H": 94}}, {"branches": 1, "range_cm-1": [3394, 3424], "kinetic_energy_percent": {"H": 94}}], "zero_point_energy_meV_per_atom": 193.8, "vibrational_free_energy_meV_per_atom": {"50 K": 194, "100 K": 192, "200 K": 186, "298 K": 176, "600 K": 126, "1000 K": 22}, "vibrational_entropy_J_per_K_mol_atoms": {"50 K": 1.6, "100 K": 3.9, "200 K": 7.8, "298 K": 11.2, "600 K": 20.3, "1000 K": 29.6}, "isochoric_heat_capacity_J_per_K_mol_atoms": {"50 K": 2.4, "100 K": 4.3, "200 K": 7.3, "298 K": 10.0, "600 K": 16.2, "1000 K": 20.0}, "isochoric_specific_heat_at_298_K_J_per_g_K": 1.07, "mean_on_site_force_constant_N_per_m": {"C": 773, "H": 232, "B": 648, "O": 498, "F": 253}, "rms_displacement_along_one_axis_at_298_K_Å": null, "rms_displacement_along_one_axis_at_0_K_Å": null, "rms_displacement_by_axis_at_298_K_Å": null}, "structure": {"cell": {"a": 6.834, "b": 7.479, "c": 7.966, "alpha": 102.57, "beta": 104.73, "gamma": 113.55}, "sites": [["C", "2i", 0.1552, 0.346, 0.1755], ["C", "2i", 0.1694, 0.273, 0.3205], ["C", "2i", 0.2071, 0.5535, 0.2166], ["C", "2i", 0.2322, 0.3954, 0.5057], ["C", "2i", 0.2372, 0.2885, 0.6386], ["C", "2i", 0.2696, 0.6806, 0.398], ["C", "2i", 0.2842, 0.6083, 0.5458], ["H", "2i", 0.1104, 0.2439, 0.0366], ["H", "2i", 0.1889, 0.1231, 0.5796], ["H", "2i", 0.2027, 0.6183, 0.1074], ["H", "2i", 0.3103, 0.8423, 0.4258], ["H", "2i", 0.393, 0.6072, 0.8888], ["H", "2i", 0.4385, 0.0684, 0.8662], ["B", "2i", 0.3655, 0.7806, 0.7423], ["O", "2i", 0.2913, 0.3645, 0.8071], ["O", "2i", 0.3792, 0.9661, 0.7402], ["O", "2i", 0.4269, 0.7543, 0.9081], ["F", "2i", 0.1234, 0.0722, 0.2793]], "relaxed_in": "r²SCAN+rVV10", "starting_structure": "a measured one from the Crystallography Open Database"}, "ground_state": {"method": "r²SCAN+rVV10", "program": "dft", "energy_above_hull_meV_per_atom": 277, "magnetic_order": "none"}, "notes_on_the_results": {"notes": ["The mode of 21 cm⁻¹ at q = (0, 0, 1/2) is within the calculation's noise of zero, and so might be imaginary.", "The zone's boundary is listed only where a wave doubles the cell. The softest mode there has 50% of its kinetic energy on O and 31% on C.", "A mode at Γ or on the zone's boundary is too soft, beside the calculation's noise, to be sure of its frequency or that it's real, so the displacements are unsettled and may be far off, and the sums at 50 to 200 K are less sure than the rest.", "The remaining notes are on the crystal's structure and ground state.", "Its volume ends 9% smaller than in the measured structure from which it began. The calculation leaves out thermal and zero-point expansion."]}, "run_times": {"this_property": ["r²SCAN+rVV10 single point, 487 runs: from 6 s (36 atoms, 4×4×4 k-mesh) to 71 s (72 atoms, 32 k-points) on 16 vCPUs, summing to 2.5 h.", "r²SCAN DFPT permittivity and Born charges with their ground state (36 atoms, 36 k-points, further k-points of its own for the field's response): 12 s on 16 vCPUs (AMD EPYC).", "phonopy, phonon spectrum and thermal properties from given force constants (36 atoms): 28 s on 4 vCPUs (AMD EPYC).", "phonopy, phonon density of states from given force constants (36 atoms): 10 s on 4 vCPUs (AMD EPYC).", "phonopy, phonon dispersion from given force constants (36 atoms): 3 s on 4 vCPUs (AMD EPYC).", "Together these used 40 vCPU-hours."]}}